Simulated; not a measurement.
{"step": "Hf(NH)F2* → Hf(NH)F* + F*", "face": "HfN(100)", "about": "Part of a network of reactions for the thermal atomic layer deposition of HfN on itself. The slab was cut from the crystal at rev-vdW-DF2's lattice (a = 4.529 Å), and is 6.9 Å thick, with its lowest 50% of atoms held and Hf and N outermost. In rev-vdW-DF2 it had the lowest surface energy of 6 endings with the film's own formula, of 6 low-index faces that aren't polar, each in its smallest cell. In rev-vdW-DF2's tests of this slab with Cl, CO and an adatom, a finer k-mesh than the energies' moved an energy of adsorption by up to 0.02 eV (1.1%), a wider cell (where the site was the same) by 0.01 eV (0.6%), and more held layers by 0.07 eV (3.0%), where the percentages are of those energies' mean size. Its low work function can bring the program's warning of density in the vacuum, but 7.5 Å more vacuum moved the energies of NH₃, NH₂ and Br by at most 0.001 eV (0.1% of their binding). Vibrations are taken on a rigid slab, so by the reduced mass the stretch of a bond to one of its N, other than H's, can be a quarter or more too low.", "method": "Plane-wave PAW DFT in our DFT code. rev-vdW-DF2 made the structures and vibrations, from starts that learned potentials proposed, and r²SCAN+rVV10, optB88-vdW and RPBE are single points on those structures. optB88-vdW is close kin to rev-vdW-DF2, so their agreement shows little, and RPBE has no dispersion, so it binds large fragments too weakly. A star marks what is adsorbed. Each fragment is alone in its cell on a clean face, where a film that grows is crowded and rough. Energies are electronic, with no zero-point energy unless they say so. The slab is Hf40N40, with its lowest 40 atoms held, in a cell of 1.03 nm² by 25 Å, with a dipole correction. Its k-mesh is 2×2 shifted for structures and 3×3 for energies, which are extrapolated from a Gaussian smearing of 0.2 eV. Each energy had a search for lower electronic states. rev-vdW-DF2's also tested for a magnet, and the other methods have spin only where it found one. Wavenumbers are with the slab held still, so by the reduced mass the stretch of a bond to one of its atoms is too low, by up to about half where that atom is much the lighter. Reactants and products are each at their lowest found, and apart, from runs that aren't among those timed here. Atoms count as bonded within 1.22 times the sum of their covalent radii plus 0.1 Å, and hollows of different stacking aren't told apart.", "search": "The learned potential PET-MAD began 18 scans and 40 guesses with the bonds half made, and refined the lowest, which it also tried at 24 other places. Another learned potential climbed from 32 copies of the lowest tops. DFT tried 4 of the lowest paths, and a lower one may exist. Moves between sites and conformers are taken to be faster than the step. One calculator jumped between all these structures, which is the likely cause of any warning on its trajectory's energy.", "known_errors": ["Against 15 barriers of small molecules on Ru, Rh, Ir and NiAl, derived from measurements (three are those of functionals that match molecular beams, one of them RPBE), the mean absolute error was 0.41 eV (46% of the mean size) in rev-vdW-DF2, 0.50 (55%) in r²SCAN+rVV10, 0.35 (39%) in optB88-vdW and 0.16 (18%) in RPBE. On average rev-vdW-DF2 put the 7 from the gas 0.56 eV (77%) too low, the 5 splittings on the surface 0.29 eV (31%) too low and the 3 recombinations 0.28 eV (22%) too high. In rev-vdW-DF2, 29 differences between them of over 0.2 eV (0.87 on average) were 58% off, and 86% had the right sign. So rev-vdW-DF2 missed our pass mark (0.2 eV and 25%, with differences under 50% off and 85% right in sign). RPBE met it. Trends between faces are barely tested. No measured case had a halogen, a precursor or a large ligand, or was on Mo or a silicide.", "In all 26 whole reactions that were checked against tabulated enthalpies (of metal halides, carbonyls and RuO₄), all four methods put the way from the gaseous precursor to the film too far uphill, by a mean 1.6 to 1.9 eV a molecule (47% to 57% of the mean size). Their spread doesn't show this error, and how it's shared among the steps is unknown.", "A random 162 steps were searched again on PET-MAD alone, about three times as hard and from another seed. In rev-vdW-DF2 its top was over 0.1 eV lower (about 14% of a typical barrier) in 24, and that much higher in 11. Only 10 of the lower ones were converged saddles that lead to the products, and those were at most 0.5 eV lower.", "As a test of the program alone, VASP made r²SCAN+rVV10 single points on the same structures for 1099 steps of smaller fragments without spin. Its barriers differed from our DFT code's by a mean 0.004 eV (0.6% of their mean size), and by at most 0.03."], "outcome": "The top is a saddle that was converged on DFT's forces, with a negative curvature along its mode. DFT relaxations from its two sides gave the structures before and after it. Those could stop at 0.05 eV/Å, so either may be a shelf and no true minimum.", "top_above_the_reactants_eV": {"rev-vdW-DF2": 0.91, "r²SCAN+rVV10": 0.85, "optB88-vdW": 0.85, "RPBE": 1.09, "range": "0.24 eV, 26% of their mean size (0.06 eV without RPBE)"}, "reaction_energy_eV": {"rev-vdW-DF2": 0.07, "r²SCAN+rVV10": -0.04, "optB88-vdW": 0.01, "RPBE": 0.13, "range": "0.17 eV, of values near zero (0.11 eV without RPBE)", "signs": "differ"}, "rates": {"about": "By transition-state theory, at kT/h over the highest in free energy of the top and the two sides, with no tunnelling, diffusion or count of equivalent paths. Where two fragments meet, a constant is per site, and is to be multiplied by both coverages. The adsorbate's atoms vibrate harmonically on a rigid slab, with imaginary modes and those under 50 cm⁻¹ raised to that, which understates the entropy of what is loosely bound.", "°C": [200, 300, 400], "forward": {"rev-vdW-DF2_zero_point_change_to_the_top_eV": -0.02, "rev-vdW-DF2_prefactor_over_the_top_at_300_°C_per_s": "1.2e+12", "log10_rate_constant_per_s": {"rev-vdW-DF2": [2.6, 4.2, 5.4], "r²SCAN+rVV10": [3.2, 4.8, 5.9], "optB88-vdW": [3.2, 4.8, 5.9], "RPBE": [0.6, 2.6, 4.0], "range": [2.6, 2.2, 1.9], "range_without_RPBE": [0.6, 0.6, 0.5]}}, "backward": {"rev-vdW-DF2_zero_point_change_to_the_top_eV": -0.01, "rev-vdW-DF2_prefactor_over_the_top_at_300_°C_per_s": "2.2e+12", "log10_rate_constant_per_s": {"rev-vdW-DF2": [3.5, 5.1, 6.2], "r²SCAN+rVV10": [2.9, 4.6, 5.7], "optB88-vdW": [3.5, 5.0, 6.1], "RPBE": [2.2, 4.0, 5.2], "range": [1.3, 1.1, 1.0], "range_without_RPBE": [0.6, 0.5, 0.5]}}}, "in_rev-vdW-DF2": {"apart": {"Hf(NH)F2*": "Hf to 4 Hf and 1 N; F to 1 Hf; N to 1 Hf", "Hf(NH)F*": "Hf to 4 Hf and 1 N; F to 1 Hf; N to 1 Hf", "F*": "F to 1 Hf"}, "along_the_path": {"before": {"eV_against_the_top_on_the_structures_mesh": -0.77, "parting_Hf1–F2_Å": 2.18, "bonded": "Hf to 4 Hf and 1 N; F to 1 Hf (×2); N to 1 Hf"}, "top": {"eV_against_the_top_on_the_structures_mesh": 0.0, "parting_Hf1–F2_Å": 3.57, "bonded": "Hf to 4 Hf and 1 N; F to 2 Hf; F to 1 Hf; N to 1 Hf"}, "after": {"eV_against_the_top_on_the_structures_mesh": -0.71, "parting_Hf1–F2_Å": 5.04, "bonded": "Hf to 4 Hf and 1 N; F to 1 Hf (×2); N to 1 Hf"}}, "at_the_top": {"bonds_to_the_slab_Å": {"Hf1–N(s)": [2.05], "Hf1–Hf(s)": [3.02, 3.07, 3.16, 3.28], "F2–Hf(s)": [2.1, 2.62], "F3–Hf(s)": [2.2], "N4–Hf(s)": [2.15]}, "own_bonds_Å": {"Hf1–F3": 2.12, "Hf1–N4": 1.98, "N4–H5": 1.02}, "bader_charge_e": -1.33, "bader_charges_e": {"Hf1": 1.4, "F2": -0.79, "F3": -0.8, "N4": -1.49, "H5": 0.35}, "work_function_eV": {"clean": 2.87, "with_it": 3.4}, "d_band_centre_of_the_bonded_atoms_when_clean_eV": 1.44, "largest_move_of_a_slab_atom_Å": 0.26, "wavenumbers_cm-1": "95i 75 96 138 147 165 213 270 387 398 410 440 586 648 3438", "structure_Å": "Hf1 0.00 0.00 2.07; F2 -3.48 0.74 1.80; F3 -1.11 -1.81 2.14; N4 0.71 1.85 2.22; H5 0.88 2.62 2.86; Hf(s) 0.86 2.19 0.10; Hf(s) 1.95 -0.95 -0.03; Hf(s) -2.34 1.14 0.08; Hf(s) -1.22 -2.01 -0.05; N(s) -0.21 0.10 0.03; Hf(s) -5.20 0.12 -0.07"}}, "run_times": ["a search for a fragment's poses with the learned potential PET-MAD (85 atoms): 394 s on 16 vCPUs (AMD EPYC).", "a search for a step's saddles with the learned potential PET-MAD (85 atoms): 700 s on 16 vCPUs (Intel Xeon).", "rev-vdW-DF2 search for a saddle and its ends in our DFT code, with the learned potential PET-MAD choosing the steps, 2 runs (85 atoms): 1,312 to 1,414 s each on 16 vCPUs (AMD EPYC, Intel Xeon).", "rev-vdW-DF2 relaxation of a slab in our DFT code (80 atoms): 41 s on 16 vCPUs (AMD EPYC).", "rev-vdW-DF2 single point on a slab in our DFT code, with a search for lower electronic states, 3 runs (80 to 85 atoms): 50 to 641 s each on 16 vCPUs (AMD EPYC, Intel Xeon).", "r²SCAN+rVV10 single point on a slab in our DFT code, with a search for lower electronic states, 2 runs (80 to 85 atoms): 185 to 606 s each on 16 vCPUs (AMD EPYC, Intel Xeon).", "optB88-vdW single point on a slab in our DFT code, with a search for lower electronic states, 2 runs (80 to 85 atoms): 68 to 112 s each on 16 vCPUs (AMD EPYC, Intel Xeon).", "RPBE single point on a slab in our DFT code, with a search for lower electronic states, 2 runs (80 to 85 atoms): 60 to 101 s each on 16 vCPUs (AMD EPYC).", "searches for saddles and their ends with a learned potential, and not DFT (85 atoms): 25 s on one shared H100.", "rev-vdW-DF2 force constants of an adsorbate by finite differences in our DFT code (85 atoms): 1,083 s on 16 vCPUs (Intel Xeon)."]}